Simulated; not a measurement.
{"material": "amorphous GeO₂", "defect": "interstitial Na", "method": "These results are calculated by density functional theory, in the hybrid HSE06 unless a key names another functional. The film is modelled by 6 periodic cells, with no surface, which were chosen from 11 for a low energy and a wide gap. First the learned potential PET-MAD-S 1.6 quenched them from the melt at about 60 K/ps, with springs to keep hot anions from pairing. r²SCAN then aged each by keeping whichever of over 100 local disturbances lowered it, and r²SCAN+rVV10 relaxed it to zero stress. Plain r²SCAN then relaxed its atoms once more. Each site is a random hollow of a cell. The film only relaxes about the defect, and isn't melted or annealed with it, so an impurity that was there during growth may be bonded otherwise. The search can move the defect by a bond or more, and to another place at each charge. Our plane-wave PAW DFT code relaxed each charge at fixed volume and spin, first in r²SCAN (500 eV) from distorted starts and from the neighbouring charges' structures, and then in HSE06 (450 eV) from the best of those, at the k-point (¼, ¼, ¼), with Γ too for the band edges. Spin–orbit coupling and zero-point motion are left out. Charged cells have Kumagai and Oba's correction, and vertical levels that of Gake et al., both in our own code, with the film's dielectric constants from perturbation theory in r²SCAN, at Γ in one to three of its cells.", "known_error": "In our tests, mostly on vacancies, H and main-group guests in oxides and nitrides, a site's thermodynamic level in HSE06 moved by 0.05 eV in VASP at the same structures (root mean square), by 0.2 in a cell four times as large, and by 0.2 with 60% more starts, which moved a mean of six sites by 0.1. Most hardly moved, and a few by 1 eV or more. Those starts moved HSE06's vertical levels by 0.4 eV, and formation energies in both HSE06 and r²SCAN by 0.2, apart from two sites in Si₃N₄. Where we compared them, HSE06's gaps of such cells lay from about 1.5 eV under measured ones (SiO₂ and AlN) to about 1 over (Nb₂O₅), so whether a level near an edge is in a real film's gap isn't settled.", "check_against_measurements": "In HSE06, eleven vertical levels in amorphous oxides were 0.9 eV from measured absorption, photoemission and detrapping energies (root mean square), which misses our bar of 0.6, though an absorption also has the attraction that these leave out. The error in a change was 1.2 eV, against 2.1 for predicting none. HSE06's thermodynamic levels in two silicate glasses failed against redox potentials in melts: under 80% of pairs were in order, and changes were worse than predicting none. A melt compensates each charge and these cells don't, and the errors follow the defect's charge, by about 1 eV for each unit.", "definitions": "A level is the Fermi level at which two relaxed charges are equal in energy, whatever barrier lies between them. A vertical level keeps the atoms of its first charge, and has no attraction between electron and hole. Each method's edges are its own highest filled and lowest empty levels of the same cell with nothing added. They can be tail states, and they and the film's own traps can lie on the miscoordinated atoms that a fast quench leaves. U is the level at which a charge gains an electron less that at which it loses one. It is given only at sites where every carrier is on or beside the defect, and the spin on the Na changes in both steps with no bond between anions made or broken, so its mean needn't be the difference of the mean levels. A carrier counts as spread if under about half of it lies in a sphere of 15 atoms' volume. So small a cell can't hold a shallow, hydrogen-like state. A state with no unpaired electron is spin-restricted. Each method has its own state of each charge, which is the lowest that it found, except that one with a spread carrier has to be 0.7 eV lower to count, and one with a carrier trapped elsewhere 0.5 eV. Charges that weren't tried can be lower, as the film itself can trap further carriers. A bond is any contact within 0.45 Å of the covalent radii's sum that no third atom bridges at over 80°. Formation energies have the Fermi level at the method's own valence edge, and exchange atoms with bcc Na. They leave out what the glass itself gained, where undoing the defect shows a gain. If the Na held all the change, its formal valence would be the charge.", "charges_tried": ["+1", "0"], "sites": 6, "levels": [{"charges": "+1/0", "above_valence_edge_in_hse06_ev": {"mean": 5.17, "standard_deviation": 0.28, "sites": 2}, "below_conduction_edge_in_hse06_ev": {"mean": 0.11, "standard_deviation": 0.1, "sites": 2}, "above_valence_edge_by_site_in_hse06_ev": [5.37, null, null, null, null, 4.98], "above_valence_edge_in_r2scan_ev": {"mean": 3.94, "sites": 1}, "notes_on_hse06": ["At 4 of the 6 sites there is no value, as a carrier is spread over the cell at charge 0.", "At 2 of the 6 sites a carrier lies mainly on the film's atoms beyond the defect's first neighbours at charge 0, in a trap that the film has anyway or that the defect made."]}], "states_in_hse06": [{"charge": "+1", "sites_where_it_is_the_lowest_of_the_charges_tried_somewhere_in_the_gap": 6, "sites_by_unpaired_electrons": {"0": 6}, "bonds_of_the_added_Na": {"O": {"mean_number": 4.0, "mean_length_angstrom": 2.48}}, "formation_energy_in_r2scan_ev": {"mean": -5.31, "standard_deviation": 0.11, "sites": 6}}, {"charge": "0", "sites_by_where_its_carriers_lie": {"some spread over the cell": 4, "some trapped elsewhere in the film": 2}, "sites_where_it_is_the_lowest_of_the_charges_tried_somewhere_in_the_gap": 2, "sites_by_unpaired_electrons": {"1": 2}, "sites_by_element_with_most_spin": {"Ge": 2}, "spin_on_the_added_Na_where_the_state_has_unpaired_electrons": {"mean": 0.01, "standard_deviation": 0.01, "sites": 2}, "bonds_of_the_added_Na": {"O": {"mean_number": 3.5, "mean_length_angstrom": 2.5}}, "formation_energy_in_r2scan_ev": {"mean": -1.26, "sites": 1}}], "film": {"cells": 6, "atoms_in_a_cell": {"Ge": 36, "O": 72}, "atoms_of_all_its_cells_by_number_of_bonds_in_r2scan": {"Ge": {"4": 215, "5": 1}, "O": {"2": 431, "3": 1}}, "density_in_r2scan_rvv10_g_per_cm3": 3.62, "static_dielectric_constant_in_r2scan": 5.36, "electronic_dielectric_constant_in_r2scan": 2.6, "gap_in_hse06_ev": 5.22, "gap_in_r2scan_ev": 3.94, "cells_found_to_trap_one_hole_stably_with_nothing_added_in_hse06": "6 of 6", "level_of_that_hole_above_valence_edge_in_hse06_ev": {"mean": 0.5, "standard_deviation": 0.11, "sites": 6}, "cells_found_to_trap_one_electron_stably_with_nothing_added_in_hse06": "1 of 6"}, "run_times": ["a batch of r²SCAN relaxations in our DFT code, 48 runs (108 to 109 atoms): 17 to 1,227 s each on 16 vCPUs (AMD EPYC).", "a batch of r²SCAN single points in our DFT code, 6 runs (108 atoms): 11 to 20 s each on 16 vCPUs (AMD EPYC).", "a batch of HSE06 relaxations in our DFT code, 26 runs (108 to 109 atoms): 85 to 1,554 s each on 16 vCPUs (AMD EPYC).", "a batch of HSE06 single points in our DFT code, 6 runs (108 atoms): 38 to 58 s each on 16 vCPUs (AMD EPYC)."]}